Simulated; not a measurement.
{"formula": "CaAl2(NH2)8", "space_group": "Pc", "property": "refractive index and optical absorption", "method": {"name": "r²SCAN+rVV10 by independent particles, moved to HSE06's gap, without excitons, local fields, phonons or spin–orbit coupling", "program": "dft", "known_error": "In our tests on 54 crystals with direct gaps over 1.2 eV, it missed the refractive index measured below the gap by 3% on average, while Abbe numbers were about a quarter too high, and absorption near the edge was often only half the measured."}, "notes": ["Local fields would lower the index and the absorption most for light polarised perpendicular to its layers. In our tests on four layered semiconductors, that index less the one within the layers was 0.2 to 0.6 too high, so a large birefringence may be half the real one, and a small one many times too small or of the wrong sign.", "The remaining notes are on the crystal's structure and ground state.", "The gap in r²SCAN+rVV10 is typically 20 to 30% too narrow, by our tests."], "structure": {"cell": {"a": 6.295, "b": 6.187, "c": 12.162, "beta": 90.59}, "sites": [["Ca", "2a", -0.0023, 0.1694, 0.0012], ["Al", "2a", 0.045, 0.0595, 0.258], ["Al", "2a", 0.5473, 0.424, 0.0393], ["N", "2a", 0.0274, 0.3304, 0.1951], ["N", "2a", 0.0716, 0.1328, 0.6401], ["N", "2a", 0.2591, 0.0326, 0.3637], ["N", "2a", 0.2859, 0.4434, 0.9652], ["N", "2a", 0.5627, 0.4174, 0.6679], ["N", "2a", 0.6103, 0.1385, 0.0772], ["N", "2a", 0.7757, 0.49, 0.4534], ["N", "2a", 0.8015, 0.0206, 0.8332], ["H", "2a", 0.1518, 0.4341, 0.1996], ["H", "2a", 0.1972, 0.4276, 0.4886], ["H", "2a", 0.2125, 0.2117, 0.6333], ["H", "2a", 0.2824, 0.4486, 0.8816], ["H", "2a", 0.3294, 0.1711, 0.3903], ["H", "2a", 0.378, 0.0743, 0.8508], ["H", "2a", 0.493, 0.47, 0.7377], ["H", "2a", 0.5174, 0.0235, 0.0415], ["H", "2a", 0.5548, 0.254, 0.6664], ["H", "2a", 0.614, 0.1063, 0.1592], ["H", "2a", 0.697, 0.0924, 0.3592], ["H", "2a", 0.7166, 0.1454, 0.8012], ["H", "2a", 0.765, 0.4839, 0.3702], ["H", "2a", 0.8503, 0.3518, 0.4767], ["H", "2a", 0.8929, 0.4206, 0.2016], ["H", "2a", 0.9585, 0.2503, 0.6408]], "relaxed_in": "r²SCAN+rVV10", "starting_structure": "a calculated one from the Open Quantum Materials Database"}, "values": {"refractive_index_at_long_wavelengths": 1.61, "electronic_permittivity": 2.59, "refractive_index_at_589_nm": 1.63, "refractive_index_at_589_nm_by_polarisation": {"along b": 1.61, "at 35° from a": 1.63, "at 36° from c": 1.64}, "birefringence_at_long_wavelengths": 0.026, "birefringence_at_589_nm": 0.031, "abbe_number": 46, "onset_of_direct_absorption_at_1_per_μm_eV": 5.05, "onset_above_band_gap_eV": 0.25, "onset_of_direct_absorption_at_10_per_μm_eV": 6.42, "direct_absorption_at_589_nm_per_μm": 0, "efficiency_of_an_ideal_solar_cell_0.5_μm_thick_by_direct_absorption_percent": 0.0}, "ground_state": {"method": "r²SCAN+rVV10", "program": "dft", "energy_above_hull_meV_per_atom": 6, "magnetic_order": "none"}, "notes_on_the_results": {"notes": ["Every transition is moved up by 1.07 eV, which makes the least direct gap 4.79 eV, as in HSE06. That is also its band gap.", "The transition across r²SCAN+rVV10's least direct gap, at Γ, is weak: its Kane energy 2|p|²/m is 0.45 eV, as a mean over polarisations. The first transition at that point whose mean Kane energy is 1 eV or more lies 0.26 eV higher.", "Some polarisation reaches 1 per μm at 4.84 eV, and at 5.39 eV all of them do, a spread of 0.55 eV. The first polarisation lies at 13° from a and the last along b, 90° apart.", "Up to 12 eV, the mean ε₂, smoothed by 0.1 eV, has a peak of 2.3 at 10.6 eV.", "The onsets share the error of HSE06's gap. In our tests on crystals other than halides to which it gave 4 to 6 eV, HSE06 missed 14 measured band gaps by 0.4 eV on average, nearly always too narrow, and 28 edges of absorption by as much, either way."]}, "run_times": {"this_property": ["HSE06 single point with band energies (54 atoms, 12 k-points, bands at 6 k-points): 14 s on 16 vCPUs (AMD EPYC).", "r²SCAN+rVV10 single point with independent-particle optics (54 atoms, 40 k-points, 20-point k-mesh for the optics, 204 bands, k·p interpolation between the k-points): 46 s on 16 vCPUs (Intel Xeon).", "r²SCAN+rVV10 single point with independent-particle optics (54 atoms, 40 k-points, 1 k-point for the optics, 89 empty bands): 41 s on 16 vCPUs (Intel Xeon).", "Together these used 27 vCPU-minutes."]}}